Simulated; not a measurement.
{"formula": "SrLaCoO4", "space_group": "I4mm", "property": "electronic permittivity and Born charges", "method": {"name": "HSE06 perturbation theory, with the ions held, on the structure from r²SCAN+U (U = 2.3 eV on Co)", "program": "dft", "known_error": "In our tests of HSE06 on 19 crystals without moments, the electronic permittivity was typically 2% from the measured one, and at worst 35% too low."}, "notes": ["The indices and the reflectance, at normal incidence, hold well below the gap and above the vibrations, and the polarisability is by Clausius and Mossotti's relation. A single permittivity is a mean over directions, and the single index and the reflectance follow from the mean electronic permittivity. The principal indices are listed lowest first, and the birefringence is their spread.", "Tensors have x along a and y in the plane of a and b, and a Born tensor is that of the atom at its site's listed position, with a row for each direction of the field. An element's sites are numbered in the structure's order.", "The structure's stability wasn't tested in HSE06.", "The remaining notes are on the crystal's structure and ground state.", "In a compound of low-spin Fe, Co or Ni without moments, the gap in r²SCAN+U can be too wide as well as too narrow."], "caution": "Some of these results are doubtful; see the notes after them.", "values": {"electronic_permittivity": 4.96, "refractive_index": 2.23, "principal_refractive_indices": [2.217, 2.217, 2.248], "birefringence": 0.032, "reflectance_below_the_gap": 0.145, "electronic_polarisability_Å3_per_formula_unit": 12.1, "electronic_permittivity_tensor": [[4.91, 0, 0], [0, 4.91, 0], [0, 0, 5.06]], "born_charges_e": [{"site": "Sr", "mean": 2.57, "tensor": [[2.45, 0, 0], [0, 2.45, 0], [0, 0, 2.81]]}, {"site": "La", "mean": 4.1, "tensor": [[4.02, 0, 0], [0, 4.02, 0], [0, 0, 4.25]]}, {"site": "Co", "mean": 3.35, "tensor": [[3.64, 0, 0], [0, 3.64, 0], [0, 0, 2.76]]}, {"site": "O1", "mean": -2.36, "tensor": [[-1.64, 0, 0], [0, -1.64, 0], [0, 0, -3.81]]}, {"site": "O2", "mean": -2.53, "tensor": [[-2.3, 0, 0], [0, -2.3, 0], [0, 0, -2.97]]}, {"site": "O3", "mean": -2.56, "tensor": [[-4.07, 0, 0], [0, -2.1, 0], [0, 0, -1.52]]}]}, "structure": {"cell": {"a": 3.801, "c": 12.308}, "sites": [["Sr", "2a", 0, 0, 0], ["La", "2a", 0, 0, 0.2797], ["Co", "2a", 0, 0, 0.6352], ["O", "2a", 0, 0, 0.4755], ["O", "2a", 0, 0, 0.7988], ["O", "4b", 0, 0.5, 0.1455]], "relaxed_in": "r²SCAN+U (U = 2.3 eV on Co)", "starting_structure": "a calculated one from the Materials Project"}, "ground_state": {"method": "r²SCAN+U", "program": "dft", "energy_above_hull_meV_per_atom": 6, "magnetic_order": "none"}, "notes_on_the_results": {"notes": ["Where the gap without exact exchange is narrow or closed, as it is here, HSE06's electronic permittivity can be far off.", "The remaining notes are on the crystal's structure and ground state.", "The crystal lies 6 meV per atom above another structure of this formula, one from our own calculations in space group C2/m."]}, "run_times": {"this_property": ["HSE06 single point (7 atoms, 75 k-points): 13 s on 16 vCPUs (AMD EPYC).", "HSE06 DFPT permittivity and Born charges with their ground state (7 atoms, 75 k-points, further k-points of its own for the field's response): 29 s on 16 vCPUs (AMD EPYC).", "Together these used 11 vCPU-minutes."]}}